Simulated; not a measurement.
{"formula": "CaHf(PO4)2", "space_group": "C2/m", "property": "elastic stiffness", "method": {"name": "r²SCAN, from the stresses under strains of about 1% with the atoms relaxed, at 0 K", "program": "dft", "known_error": "In our tests of r²SCAN on semiconductors and insulators without moments, the bulk modulus was typically 6% from the measured one (167 crystals), and the shear modulus 4%, mostly too high (57)."}, "notes": ["The constants are the independent ones, in Voigt's notation, with x along a and y in the plane of a and b.", "The first three moduli are a polycrystal's, as Hill's means of Reuss's and Voigt's bounds, and they give the sound speeds and the Debye temperature. The hydrostatic bulk modulus is a single crystal's, in the limit of zero pressure. The minimum conductivity is Cahill's estimate of what vibrations alone would carry in the same solid fully disordered, at high temperature, and isn't the crystal's.", "An elastically stable crystal can still have unstable vibrations.", "The values leave out spin–orbit coupling.", "The remaining notes are on the crystal's structure and ground state.", "The gap in r²SCAN is typically 20 to 30% too narrow, by our tests."], "caution": "The crystal's structure or ground state is in some doubt; see the notes after the results.", "values": {"bulk_modulus_GPa": 72.6, "shear_modulus_GPa": 49.7, "young_modulus_GPa": 121, "poisson_ratio": 0.22, "elastically_stable": true, "elastic_constants_GPa": {"C11": 110, "C12": 52.3, "C13": 31.1, "C22": 229, "C23": 59.6, "C33": 114, "C44": 66.8, "C55": 52.3, "C66": 42.7, "C15": 24.3, "C25": 25.9, "C35": 11.8, "C46": 15.7}, "density_g_per_cm3": 4.33, "hydrostatic_bulk_modulus_GPa": 63.1, "bulk_modulus_bounds_GPa": [63.1, 82.1], "shear_modulus_bounds_GPa": [46.4, 53.0], "universal_anisotropy_index": 1.0, "bulk_over_shear_modulus": 1.46, "young_moduli_along_x_y_z_GPa": [88.2, 182, 95.3], "linear_compressibilities_along_x_y_z_per_TPa": [7.87, 1.56, 6.42], "longitudinal_sound_speed_km_per_s": 5.66, "transverse_sound_speed_km_per_s": 3.39, "mean_sound_speed_km_per_s": 3.75, "debye_temperature_K": 474, "minimum_lattice_thermal_conductivity_W_per_m_K": 1.2}, "structure": {"cell": {"a": 8.19, "b": 5.335, "c": 7.172, "beta": 89.69}, "sites": [["Ca", "2a", 0, 0, 0], ["Hf", "2c", 0, 0, 0.5], ["P", "4i", 0.3575, 0, 0.2641], ["O", "4i", 0.2396, 0, 0.4313], ["O", "4i", 0.2763, 0, 0.0777], ["O", "8j", 0.033, 0.2621, 0.7147]], "relaxed_in": "r²SCAN", "starting_structure": "a calculated one, made by putting other elements into a structure from the Materials Project or the Crystallography Open Database and relaxing it with the learned potential PET-OMat"}, "ground_state": {"method": "r²SCAN", "program": "dft", "energy_above_hull_meV_per_atom": 35, "magnetic_order": "none"}, "notes_on_the_results": {"notes": ["The remaining notes are on the crystal's structure and ground state.", "The crystal lies 35 meV per atom above another structure of this formula, one built by analogy with a form of CaZrP₂O₈, in space group Pnma."]}, "run_times": {"this_property": ["r²SCAN relaxation in a fixed cell for the elastic constants, 9 runs (12 atoms, 120 k-points): from 8 s (3 steps) to 16 s (6 steps) on 16 vCPUs (AMD EPYC), summing to 1.9 min."]}}